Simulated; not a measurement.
{"formula": "V5Cr4Ni", "space_group": "P4/mmm", "property": "plasma frequency and Fermi velocity", "method": {"name": "r²SCAN", "program": "The DFT code and BoltzTraP2 26.3.1", "known_error": "In our tests on 28 metals, its plasma frequencies missed the measured ones by 13% in the median and were mostly too high, most of all in the magnets Fe and FeSn, at 1.7 and 2.6 times the measured."}, "notes": ["BoltzTraP2 interpolated the bands from 1020 irreducible k-points. The sums over the Fermi surface are at 300 K, without spin–orbit coupling. The plasma frequency is Drude's, unscreened. All electrons are taken to have one mean free path λ, which isn't calculated. Correlations that make electrons heavier are left out.", "These are the figures of the magnetic order that is given, and can change much with that order.", "The remaining notes are on the crystal's structure and ground state.", "r²SCAN puts the magnetic metals Cr, Fe and Co too low in energy beside many of their compounds, so one that has been made can seem unstable, most of all where that element is among its competing phases.", "r²SCAN can give a metal moments that are too large, or that the real one lacks, and can choose the wrong order."], "structure": {"cell": {"a": 2.948, "c": 14.497}, "sites": [["V", "1a", 0, 0, 0], ["V", "2g", 0, 0, 0.2026], ["V", "2g", 0, 0, 0.4006], ["Cr", "2h", 0.5, 0.5, 0.1013], ["Cr", "2h", 0.5, 0.5, 0.3043], ["Ni", "1d", 0.5, 0.5, 0.5]], "relaxed_in": "r²SCAN", "starting_structure": "a calculated one from the Alexandria database"}, "values": {"plasma_frequency_eV": 4.24, "rms_fermi_velocity_1e5_m_per_s": 3.24, "resistivity_times_mean_free_path_1e-16_ohm_m2": 9.86, "lowest_plasma_frequency_eV": 3.45, "highest_plasma_frequency_eV": 4.59, "resistivity_times_mean_free_path_along_best_axis_1e-16_ohm_m2": 8.29, "resistivity_times_mean_free_path_along_worst_axis_1e-16_ohm_m2": 15.9, "spin_polarisation_of_current_percent": -31}, "ground_state": {"method": "r²SCAN", "program": "dft", "energy_above_hull_meV_per_atom": 55, "magnetic_order": "ferrimagnetic"}, "notes_on_the_results": {"notes": ["The plasma frequency is 4.59 eV in the ab plane and 3.45 along c, with a root mean square of 4.24.", "The resistivity times λ is 8.29 × 10⁻¹⁶ Ω m² in the ab plane and 15.9 along c, with a harmonic mean of 9.86.", "The mean plasma frequency is 2.49 eV for the majority spin and 3.43 eV for the minority spin, which add in squares. In these sums the two spins have 0.15 and 0.68 states per eV and atom, with root-mean-square velocities of 4.50 and 2.89 × 10⁵ m/s. With one relaxation time, the current's spin polarisation is 31%, in favour of the minority spin."]}, "run_times": {"this_property": ["r²SCAN single point with band energies, 8 runs (10 atoms, 676 k-points, spin-polarised): from 16 s (bands at 77 k-points) to 32 s (bands at 320 k-points) on 16 vCPUs (AMD EPYC), summing to 3.5 min.", "BoltzTraP2, band interpolation and Boltzmann transport, 4 runs (10 atoms, 21 bands): from 6 s (77 irreducible k-points) to 13 s (1,020 irreducible k-points) on 4 vCPUs (AMD EPYC), summing to 35 s.", "Together these used 58 vCPU-minutes."]}}